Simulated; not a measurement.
{"molecule": "SiH2Et", "what": "The cross section and rate for the ionisation of ethyldihydridosilicon by electrons, with its polarisability, in the gas", "formula": "C2H7Si", "ligands": {"Et": "ethyl"}, "about": "Each species is calculated as one molecule in vacuum, in its lowest form found. Molecules are chosen to fill series, and some have never been made.", "series": ["The ions of MH2Et, in the gas", "The ions of SiEtX2, in the gas", "The ions of SiH2X, in the gas", "The ions of SiHₙEt, in the gas", "The ions of SiH₃₋ₙEtₙ, in the gas", "The ions of SiH2Etₙ, in the gas"], "method": {"structure": "The lowest form found of the neutral, a doublet, from starts that the learned potential OrbMol-v2 proposed. It was relaxed in ωB97X-D3(BJ), in PySCF.", "cross_section": "The binary-encounter-Bethe (BEB) model of Kim and Rudd (Phys. Rev. A 50, 3954), a formula with no fitted constant, on the binding and kinetic energies of Hartree–Fock orbitals from PySCF 2.15.1. Those are in def2-TZVP. The level with the largest share (96%) of the orbital that ωB97X-D3(BJ)'s ion lacks is moved to ωB97M-V's vertical ionisation energy, as is any that lies above that, and the others keep Hartree–Fock's energies, which are often too deep. The rates depend strongly on those levels, so they're rougher than the peak. It's the total over all the ions that a collision gives, but leaves out excitation followed by autoionisation. Orbitals of like energies are listed together. Atoms beyond Ne have that basis uncontracted, and SBKJC core potentials, after Huo and Kim (Chem. Phys. Lett. 319, 576). Ionisation from those cores is left out.", "on_G₀W₀'s_levels": "The same sum, on ωB97X-D3(BJ)'s orbitals in that basis, with their binding energies from PySCF's G₀W₀ (density-fitted, by analytic continuation), and with no level moved. Each estimates a band of the photoelectron spectrum, without spin–orbit coupling, though beyond about 20 eV a real band often breaks up into satellites. Levels that DFT puts deeper than 40 eV only keep DFT's energies, and are marked so. A level's make-up is Löwdin's, in the free atoms' orbitals. Each spin has levels of its own, which only roughly stand for the ion's multiplets.", "dipole_and_polarisability": "ωB97M-V without its VV10 term, in PySCF, with all electrons in x2c-TZVPPall and diffuse functions. The polarisability is the electronic part alone, from the dipole in small static fields."}, "checks_against_measurements": ["On 13 measured peak cross sections of main-group molecules (etchants, CO2 and halides of Si, Ga, Ge and Sn), BEB on Hartree–Fock's levels is off by a mean of 1.54 Å² (20.6%), and it misses the limits that were set beforehand (20% in values, 50% in their differences, and 85% of those with the right sign). Its mean signed error is -9.8%, and its largest is 3.71 Å². Its differences between related molecules are 38% off, and 10 of the 11 that are clearly not zero have the right sign. On those 13, BEB on G₀W₀'s levels is off by 22.7%, and misses the limits too. On 7 more (alcohols, oxides of nitrogen and C2H2), which are too few to judge, the two are off by 12.5% and 20.6%, or 16.1% and 19.5% with a rough value for SiMe4.", "The rates, and the cross sections away from the peak, aren't checked.", "On 240 measured photoelectron bands up to 20 eV, of 50 small closed-shell molecules with no metal (matched in order), G₀W₀ is off by a mean of 0.24 eV (1.6%) and at most 1.0 eV, which passes the limit of 3% that was set beforehand. On 58 measured first bands of closed shells, many with heavy atoms, G₀W₀ is off by a mean of 0.15 eV (1.3%) and at most 0.5 eV, which passes the limit of 3% that was set beforehand. Radicals' aren't checked.", "On 16 measured polarisabilities (of hydrides, halides, three metallocenes and OsO4), ωB97M-V is off by a mean of 0.31 Å³ (3.6%), which passes the limit of 6% that was set beforehand, as do its trends. It had no case like this one, so this counts as unchecked."], "vertical_ionisation_energy_eV": {"ωB97M-V": 7.92, "PBE0-D3(BJ)": 8.11, "r²SCAN-D4": 8.17, "B2GP-PLYP-D3(BJ)": 8.0, "CCSD(T)": 8.05}, "Hartree–Fock_orbitals_[binding_eV,kinetic_eV,electrons]": [[8.7, 15.3, 1, "moved to the ionisation energy"], [11.7, 25.8, 1], [11.9, 24.9, 1], [12.7, 17.2, 2], [13.7, 26.0, 2], [14.1, 31.0, 2], [15.5, 24.1, 2], [16.6, 23.4, 2], [17.9, 13.9, 1], [18.9, 13.2, 1], [23.1, 32.0, 2], [27.9, 33.6, 2], [305.3, 435.9, 4]], "BEB_cross_section_Å²": {"8 eV": 0.0131, "10 eV": 0.367, "12 eV": 0.703, "15 eV": 1.73, "20 eV": 4.0, "30 eV": 7.21, "50 eV": 9.52, "70 eV": 9.8, "100 eV": 9.29, "200 eV": 7.08, "500 eV": 4.02, "1000 eV": 2.4}, "its_peak": {"eV": 66, "Å²": 9.81}, "BEB_rate_coefficient_for_Maxwellian_electrons_m³_per_s": {"kT = 2 eV": {"value": 4.4e-16, "with_the_methods'_highest_and_lowest_ionisation_energies": [3.8e-16, 4.4e-16]}, "kT = 3 eV": {"value": 2.7e-15, "with_the_methods'_highest_and_lowest_ionisation_energies": [2.5e-15, 2.7e-15]}, "kT = 5 eV": {"value": 1.5e-14, "with_the_methods'_highest_and_lowest_ionisation_energies": [1.5e-14, 1.5e-14]}, "kT = 10 eV": {"value": 7.4e-14, "with_the_methods'_highest_and_lowest_ionisation_energies": [7.2e-14, 7.4e-14]}}, "on_G₀W₀'s_levels": {"G₀W₀_levels_[binding_eV,kinetic_eV,electrons,make-up]": [[8.3, 15.3, 1, "76% Si 3p"], [11.2, 26.1, 1, "50% C 2p, 27% H 1s"], [11.4, 25.6, 1, "47% C 2p, 29% H 1s"], [12.3, 18.2, 2, "62% H 1s, 26% Si 3p"], [13.1, 25.4, 1, "45% H 1s, 43% C 2p"], [13.1, 26.2, 1, "46% C 2p, 45% H 1s"], [13.4, 31.4, 2, "75% C 2p"], [14.7, 24.8, 2, "54% C 2p, 33% H 1s"], [15.7, 23.7, 2, "63% C 2p, 30% H 1s"], [16.8, 13.9, 1, "34% H 1s, 34% Si 3s"], [17.4, 13.8, 1, "38% Si 3s, 34% H 1s"], [20.7, 32.5, 2, "38% C 2s, 34% H 1s"], [24.4, 34.2, 2, "59% C 2s, 28% H 1s"], [279.4, 435.5, 4, "99% C 1s", "DFT's"]], "BEB_cross_section_Å²": {"10 eV": 0.266, "12 eV": 0.635, "15 eV": 1.88, "20 eV": 4.44, "30 eV": 7.92, "50 eV": 10.3, "70 eV": 10.5, "100 eV": 9.96, "200 eV": 7.55, "500 eV": 4.27, "1000 eV": 2.55}, "its_peak": {"eV": 64, "Å²": 10.6}, "BEB_rate_coefficient_for_Maxwellian_electrons_m³_per_s": {"kT = 2 eV": 4e-16, "kT = 3 eV": 2.8e-15, "kT = 5 eV": 1.6e-14, "kT = 10 eV": 8e-14}, "agreement": "Its first level, at 8.30 eV, is 5% above ωB97M-V's vertical ionisation energy. Its peak is 8% above that on Hartree–Fock's levels, and its rate at kT = 3 eV is within 1% of theirs."}, "in_ωB97M-V": {"dipole_moment_D": 0.99, "mean_polarisability_Å³": 8.85}, "atoms_in_ωB97X-D3(BJ)_Å": "Si 0.000 0.000 0.000; H 0.467 1.354 0.413; H 0.236 -0.167 -1.462; C 2.403 -1.308 0.764; C 0.882 -1.343 0.980; H 2.655 -1.453 -0.289; H 2.824 -0.347 1.075; H 2.902 -2.093 1.339; H 0.478 -2.316 0.686; H 0.645 -1.217 2.041", "run_times": ["ωB97X-D3(BJ) relaxations of a neutral species, with its vibrations, and its single points in four functionals and with spin–orbit coupling, and its ions at that structure, its Hartree–Fock orbitals and its dipole in small fields, in PySCF (10 atoms): 374 s on 4 vCPUs (AMD EPYC).", "ωB97X-D3(BJ) single points of a neutral and its cation, with the neutral's Hartree–Fock orbitals and G0W0 levels, in PySCF (10 atoms): 26 s on 4 vCPUs (AMD EPYC)."]}